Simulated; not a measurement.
{"formula": "AuInO2", "space_group": "R-3m", "property": "Seebeck coefficient against doping and temperature", "of": {"carriers": "electrons"}, "method": {"name": "Boltzmann equation at a constant relaxation time, on r²SCAN's bands with spin–orbit coupling", "program": "The DFT code and BoltzTraP2 26.3.1", "known_error": "In our tests on 18 doped crystals with gaps under 1 eV in r²SCAN, it missed 76 measured coefficients by 24 μV/K in the median, and nine in ten by under 100."}, "notes": ["BoltzTraP2 interpolated the bands from 523 k-points that symmetry leaves distinct, and misses further points near the edges by about 1 meV.", "Each mass is that of one parabolic band with as many electrons and the same conductivity or Seebeck coefficient. Those are of the electrons alone, and count the undoped crystal's own among them.", "The values without an axis are for grains of all orientations side by side.", "While one sign of carrier conducts, the coefficient depends on how the relaxation time changes with energy, and not on its length. The second set of values has scattering in proportion to the density of states, which in doped crystals missed measurements by more, nearly always falling short, and sometimes had the wrong sign.", "Doping only moves the Fermi level in the static crystal's bands, which is crude at 10²¹ per cm³. Phonon drag and polarons are left out, and whether the crystal can be so doped or so heated isn't calculated.", "The remaining notes are on the crystal's structure and ground state.", "The gap of an oxide of Zn, Cd, In or tetravalent Sn in r²SCAN is often half the real one."], "caution": "Some of these results are doubtful; see the notes after them.", "structure": {"cell": {"a": 3.32, "c": 18.549}, "sites": [["Au", "3a", 0, 0, 0], ["In", "3b", 0, 0, 0.5], ["O", "6c", 0, 0, 0.1105]], "relaxed_in": "r²SCAN", "starting_structure": "a calculated one from the Open Quantum Materials Database"}, "values": {"net_doping_per_cm3": [1e+18, 1e+19, 1e+20, 1e+21], "seebeck_coefficient_microvolt_per_K": {"300 K": [-194, -198, -62, null], "600 K": [12, -63, -111, null], "900 K": [10, -10, -108, null]}, "seebeck_coefficient_with_scattering_by_density_of_states_microvolt_per_K": {"300 K": [-308, -159, -40, null], "600 K": [-194, -178, -79, null], "900 K": [-149, -145, -104, null]}, "seebeck_coefficient_by_axis_microvolt_per_K": {"a": {"300 K": [-142, -197, -62, null], "600 K": [76, -13, -110, null], "900 K": [66, 43, -93, null]}, "c": {"300 K": [-326, -200, -62, null], "600 K": [-197, -200, -114, null], "900 K": [-171, -170, -142, null]}}, "conductivity_over_relaxation_time_1e18_per_ohm_m_s": {"300 K": [0.098, 0.62, 5.9, null], "600 K": [1.3, 1.5, 5.9, null], "900 K": [4.2, 4.3, 6.8, null]}, "conductivity_over_relaxation_time_by_axis_1e18_per_ohm_m_s": {"a": {"300 K": [0.1, 0.63, 6.0, null], "600 K": [1.5, 1.6, 6.0, null], "900 K": [4.8, 4.9, 7.0, null]}, "c": {"300 K": [0.084, 0.61, 5.8, null], "600 K": [0.93, 1.2, 5.8, null], "900 K": [3.0, 3.2, 6.4, null]}}, "undoped_seebeck_coefficient_microvolt_per_K": {"300 K": 36, "600 K": 22, "900 K": 12}, "undoped_seebeck_coefficient_with_scattering_by_density_of_states_microvolt_per_K": {"300 K": -338, "600 K": -195, "900 K": -150}, "undoped_seebeck_coefficient_by_axis_microvolt_per_K": {"a": {"300 K": 126, "600 K": 87, "900 K": 68}, "c": {"300 K": -285, "600 K": -196, "900 K": -171}}, "undoped_conductivity_over_relaxation_time_1e18_per_ohm_m_s": {"300 K": 0.072, "600 K": 1.3, "900 K": 4.2}, "undoped_conductivity_over_relaxation_time_by_axis_1e18_per_ohm_m_s": {"a": {"300 K": 0.084, "600 K": 1.5, "900 K": 4.8}, "c": {"300 K": 0.047, "600 K": 0.91, "900 K": 3.0}}, "undoped_carriers_of_each_sign_per_cm3": {"300 K": 6.7e+17, "600 K": 1.4e+19, "900 K": 4.9e+19}, "fermi_level_above_the_conduction_band_bottom_eV": {"300 K": [-0.04, 0.02, 0.17, null], "600 K": [-0.01, 0.01, 0.16, null], "900 K": [0.05, 0.05, 0.15, null]}, "conductivity_mass_in_electron_masses": {"300 K": [0.45, 0.46, 0.47, null], "600 K": [0.47, 0.47, 0.48, null], "900 K": [0.48, 0.48, 0.49, null]}, "seebeck_mass_in_electron_masses": {"300 K": [0.45, 0.45, 0.45, null], "600 K": [0.45, 0.45, 0.46, null], "900 K": [0.46, 0.46, 0.46, null]}, "highest_power_factor_over_relaxation_time_1e10_W_per_m_K2_s": {"300 K": 2.8, "600 K": 7.3, "900 K": 13}, "doping_at_that_power_factor_per_cm3": {"300 K": 3e+19, "600 K": 1e+20, "900 K": 3e+20}, "seebeck_coefficient_at_that_power_factor_microvolt_per_K": {"300 K": -129, "600 K": -105, "900 K": -91}, "with_a_coefficient_of_at_least_100_microvolt_per_K": {"highest_power_factor_over_relaxation_time_1e10_W_per_m_K2_s": {"900 K": 12}, "doping_at_that_power_factor_per_cm3": {"900 K": 2e+20}, "seebeck_coefficient_at_that_power_factor_microvolt_per_K": {"900 K": -100}}, "gap_of_these_bands_eV": 0.2}, "ground_state": {"method": "r²SCAN", "program": "dft", "energy_above_hull_meV_per_atom": 26, "magnetic_order": "none"}, "notes_on_the_results": {"notes": ["The undoped crystal's own electrons and holes change the coefficient by 10 μV/K or more up to 10¹⁸ per cm³ at 300 K, up to 10¹⁹ at 600 K and up to 10²⁰ at 900 K, and the second set's often at heavier doping and lower temperature too. Those values, of which some even have their sign reversed, hang on the gap, and on giving electrons and holes the same relaxation time. r²SCAN usually makes a gap too narrow. HSE06 gives these bands a gap of 0.95 eV.", "The bands have a gap of 0.20 eV, against a gap of 0.27 eV without spin–orbit coupling.", "Within 0.3 eV of their bottom, the conduction bands have minima at Γ (one valley).", "The undoped values hang on the gap, and the coefficient above all on the assumption that electrons and holes have the same relaxation time. At 300, 600 and 900 K the two sets disagree even in its sign, so the bands alone don't settle it.", "A null Seebeck coefficient at one doping is where the Fermi level would lie over 0.5 eV beyond the gap, which wasn't calculated.", "The highest power factor is sought among the dopings of 10¹⁷ to 10²¹ per cm³ that give the coefficient the carriers' own sign, and leave the Fermi level within 0.5 eV of the gap. At 900 K its coefficient is under 100 μV/K in size, so the carriers' own conduction of heat would leave a poor thermoelectric."]}, "run_times": {"this_property": ["r²SCAN+SOC single point with band energies (4 atoms, 432 k-points, bands at 80 k-points): 29 s on 4 vCPUs (Intel Xeon).", "r²SCAN+SOC single point with band energies, 2 runs (4 atoms, 432 k-points): 8 s (bands at 258 k-points) and 11 s (bands at 225 k-points) on 16 vCPUs.", "BoltzTraP2, band interpolation and Boltzmann transport (4 atoms, 3 bands, 523 irreducible k-points): 6 s on 4 vCPUs (AMD EPYC).", "BoltzTraP2, band interpolation and search for valleys (4 atoms, 3 bands, 523 irreducible k-points): 5 s on 4 vCPUs (AMD EPYC).", "Together these used 7.7 vCPU-minutes."]}}